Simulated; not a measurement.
{"material": "Cu₃Au(111) on Sn-ended Zr₂SnC(0001) (211 MAX structure)", "family": "metal films on conducting carbides and nitrides", "design": {"metal": "Cu3Au(111)", "substrate": "Zr2SnC(0001):Sn"}, "interface": "Cu₃Au(111) on Sn-ended Zr₂SnC(0001) (211 MAX structure)", "metal_structure": "L1₂", "model": "A clean film on a clean face, at 0 K. It is strained to a common cell with at least six of its atoms to a layer, and never to a smaller one or a multiple of that, even where the two lattices match, so it usually meets the face at many different sites. The work of adhesion is the work to part them, or twice the metal's surface energy if that is less. The contact angle follows from it by the Young–Dupré equation.", "method": "r²SCAN+rVV10 with PAW at 450 eV, in the DFT code. The learned potential PET-MAD searched for the face's reconstruction and the film's placing, and DFT relaxed the lowest that it found, with the ceramic's lower half held and the film's outer layers rigid. There is no dipole correction. Each material's crystal and surface energy, and an insulator's band edges, were calculated once beforehand, and aren't among this design's timed runs.", "check_against_measurements": {"summary": "The work of adhesion was compared with published wetting, mostly read at second hand (Samsonov 1980, Xiao 1996, Nicholas 1998, Frage 2002, and others). Nearly all is of liquid drops, whose works were divided by 0.78, the median ratio of the liquids' measured tensions to the calculated surface energies. Only six pairs on these crystals were scored, too few for a verdict. Changes between Ag, Cu, Co and Ni on TiN were 0.89 J/m² off, against 1.68 for predicting none. The one change of substrate was 2.7 J/m² off, against a single doubtful angle for Co on ZrN, so the least change is supported only for a change of metal. On TiN and TiC, Ag, Cu, Co and Sn came out 0.5 to 1.2 J/m² too high. Pairs that reacted in the laboratory or were disputed were left out, though some are allowed here, such as Co on TiC. The angle was not scored, and the height is unchecked. Those six are all on the rock salt structure. Two that were found later, Cu on Mo₂C and Ag on Ti₂SnC, were missed by 0.1 and 0.2 J/m². The second was calculated to wet fully, so its value is just twice silver's surface energy. The other structures are unchecked, as are films of Sb, Bi and compounds.", "properties": {"work of adhesion": {"bar": "missed, with an error in a change of 1.30 J/m² where at most 0.45 was allowed, on 4 independent changes where 8 were needed", "least_change_taken_as_resolved": "1.5 J/m²"}}}, "warnings": ["This face's ending names its highest atoms, or an ionic crystal's highest cation, which needn't make up its whole outer plane.", "The film is perfectly ordered, and none of its elements is let gather at a face. Its contact angle is only formal."], "work_of_adhesion_J_per_m2": 2.3, "work_to_part_J_per_m2": 2.3, "work_to_part_before_sides_relax_J_per_m2": 2.43, "work_to_part_by_PET_MAD_J_per_m2": 1.88, "given_back_as_sides_relax_J_per_m2": {"film": 0.06, "ceramic": 0.06}, "contact_angle_degrees": 66, "metal_surface_energy_J_per_m2": 1.63, "ceramic_surface_energy_mean_of_both_faces_J_per_m2": 2.14, "first_layer_above_highest_ceramic_atom_angstrom": 2.34, "first_layer_to_nearest_ceramic_atom": {"Au–Sn": {"least_angstrom": 2.7, "mean_angstrom": 2.75, "film_atoms": 3, "film_atoms_near_the_least": 3, "near_means_within_angstrom": 0.35}, "Au–Zr": {"least_angstrom": 4.89, "mean_angstrom": 4.98, "film_atoms": 3, "film_atoms_near_the_least": 3, "near_means_within_angstrom": 0.35}, "Au–C": {"least_angstrom": 6.11, "mean_angstrom": 6.21, "film_atoms": 3, "film_atoms_near_the_least": 3, "near_means_within_angstrom": 0.35}, "Cu–Sn": {"least_angstrom": 2.51, "mean_angstrom": 2.72, "film_atoms": 9, "film_atoms_near_the_least": 8, "near_means_within_angstrom": 0.35}, "Cu–Zr": {"least_angstrom": 4.59, "mean_angstrom": 5.0, "film_atoms": 9, "film_atoms_near_the_least": 4, "near_means_within_angstrom": 0.35}, "Cu–C": {"least_angstrom": 6.01, "mean_angstrom": 6.21, "film_atoms": 9, "film_atoms_near_the_least": 7, "near_means_within_angstrom": 0.35}}, "in_the_top_angstrom_of_a_cell_of_the_bare_face": "1 Sn", "area_angstrom2": 68.7, "film_principal_strains": [-0.0217, -0.0217], "angle_as_laid_between_film_shortest_in_plane_bond_and_face_shortest_repeat_degrees": 10.9, "k_mesh": [3, 3, 1], "crystals": ["Zr₂SnC is indexed in P63/mmc, with a = 3.366 Å, c = 14.620 Å, as DFT relaxed it. It started from the Materials Project's entry mp-4613, which PET-MAD relaxed first.", "Cu₃Au is indexed in Pm-3m, with a = 3.716 Å, as DFT relaxed it. It started from the Crystallography Open Database's entry 9013496, which PET-MAD relaxed first."], "structure_relaxed_by_PET_MAD": {"cell_angstrom": [[-1.683, 8.744, 0.0], [-8.414, 2.915, 0.0], [0.0, 0.0, 32.186]], "elements": ["Sn", "Sn", "Sn", "Sn", "Sn", "Sn", "Sn", "Zr", "Zr", "Zr", "Zr", "Zr", "Zr", "Zr", "C", "C", "C", "C", "C", "C", "C", "Zr", "Zr", "Zr", "Zr", "Zr", "Zr", "Zr", "Sn", "Sn", "Sn", "Sn", "Sn", "Sn", "Sn", "Zr", "Zr", "Zr", "Zr", "Zr", "Zr", "Zr", "C", "C", "C", "C", "C", "C", "C", "Zr", "Zr", "Zr", "Zr", "Zr", "Zr", "Zr", "Cu", "Cu", "Cu", "Cu", "Cu", "Cu", "Cu", "Cu", "Cu", "Au", "Au", "Au", "Cu", "Cu", "Cu", "Cu", "Cu", "Cu", "Cu", "Cu", "Cu", "Au", "Au", "Au", "Cu", "Cu", "Cu", "Cu", "Cu", "Cu", "Cu", "Cu", "Cu", "Au", "Au", "Au", "Cu", "Cu", "Cu", "Cu", "Cu", "Cu", "Cu", "Cu", "Cu", "Au", "Au", "Au"], "positions_angstrom": [[-3.364, 3.958, 17.736], [-8.342, 6.857, 17.708], [-1.702, 1.003, 17.791], [-6.739, 3.884, 17.756], [-1.703, 6.761, 17.792], [-6.712, 9.736, 17.751], [-5.124, 6.746, 17.697], [-1.687, 4.86, 15.31], [-6.729, 7.778, 15.296], [-8.417, 4.862, 15.319], [-5.054, 4.853, 15.288], [-8.417, 10.689, 15.322], [-3.368, 1.952, 15.322], [-3.369, 7.771, 15.326], [-8.417, 8.748, 14.072], [-5.046, 8.748, 14.077], [-6.738, 5.832, 14.065], [-3.367, 5.833, 14.071], [-5.054, 2.91, 14.07], [-1.684, 2.917, 14.076], [-1.688, 8.746, 14.084], [-3.368, 3.888, 12.815], [-8.418, 6.804, 12.816], [-1.686, 0.974, 12.826], [-6.739, 3.889, 12.817], [-1.686, 6.807, 12.823], [-6.734, 9.721, 12.819], [-5.048, 6.807, 12.814], [-1.683, 4.858, 10.399], [-6.731, 7.772, 10.399], [-8.414, 4.858, 10.399], [-5.048, 4.858, 10.399], [-8.414, 10.687, 10.399], [-3.366, 1.943, 10.399], [-3.366, 7.772, 10.399], [-3.367, 3.89, 7.977], [-8.415, 6.805, 7.977], [-1.684, 0.976, 7.977], [-6.732, 3.89, 7.977], [-1.684, 6.805, 7.977], [-6.732, 9.72, 7.977], [-5.05, 6.805, 7.977], [-8.415, 8.748, 6.723], [-5.05, 8.748, 6.723], [-6.732, 5.834, 6.723], [-3.367, 5.834, 6.723], [-5.05, 2.919, 6.723], [-1.684, 2.919, 6.723], [-0.002, 0.004, 6.723], [-1.684, 4.862, 5.5], [-6.733, 7.777, 5.5], [-8.415, 4.862, 5.5], [-5.05, 4.862, 5.5], [-8.415, 10.691, 5.5], [-3.367, 1.947, 5.5], [-3.367, 7.777, 5.5], [-5.001, 4.801, 19.81], [-8.367, 8.681, 19.915], [-1.661, 0.917, 20.292], [-6.671, 6.731, 20.028], [-1.627, 7.63, 20.243], [-3.296, 2.836, 20.11], [-7.478, 4.325, 20.224], [-2.464, 5.272, 20.008], [-5.82, 9.194, 20.172], [-4.164, 7.224, 20.19], [-5.84, 2.368, 20.113], [-0.766, 3.331, 20.203], [-2.782, 6.739, 22.37], [-4.43, 1.88, 22.329], [-7.811, 5.76, 22.376], [-4.453, 8.667, 22.376], [-6.108, 3.809, 22.327], [-1.094, 4.826, 22.323], [-5.317, 6.225, 22.312], [-8.627, 10.135, 22.345], [-1.918, 2.384, 22.367], [-0.224, 0.412, 22.377], [-3.612, 4.325, 22.28], [-6.984, 8.18, 22.308], [-5.561, 7.703, 24.541], [-7.244, 2.845, 24.541], [-2.195, 3.817, 24.541], [-3.878, 5.76, 24.541], [-7.244, 9.646, 24.541], [-0.512, 1.874, 24.541], [-3.036, 8.189, 24.541], [-4.719, 3.331, 24.541], [-8.085, 7.217, 24.541], [-6.402, 5.274, 24.541], [-1.354, 6.246, 24.541], [-3.036, 1.388, 24.541], [-5.0, 4.788, 26.686], [-8.365, 8.674, 26.686], [-1.634, 0.902, 26.686], [-6.682, 6.731, 26.686], [-1.634, 7.703, 26.686], [-3.317, 2.845, 26.686], [-7.524, 4.303, 26.686], [-2.476, 5.274, 26.686], [-5.841, 9.16, 26.686], [-4.158, 7.217, 26.686], [-5.841, 2.36, 26.686], [-0.793, 3.331, 26.686]]}, "structure_relaxed_by_DFT": {"cell_angstrom": [[-1.683, 8.744, 0.0], [-8.414, 2.915, 0.0], [0.0, 0.0, 32.186]], "elements": ["Sn", "Sn", "Sn", "Sn", "Sn", "Sn", "Sn", "Zr", "Zr", "Zr", "Zr", "Zr", "Zr", "Zr", "C", "C", "C", "C", "C", "C", "C", "Zr", "Zr", "Zr", "Zr", "Zr", "Zr", "Zr", "Sn", "Sn", "Sn", "Sn", "Sn", "Sn", "Sn", "Zr", "Zr", "Zr", "Zr", "Zr", "Zr", "Zr", "C", "C", "C", "C", "C", "C", "C", "Zr", "Zr", "Zr", "Zr", "Zr", "Zr", "Zr", "Cu", "Cu", "Cu", "Cu", "Cu", "Cu", "Cu", "Cu", "Cu", "Au", "Au", "Au", "Cu", "Cu", "Cu", "Cu", "Cu", "Cu", "Cu", "Cu", "Cu", "Au", "Au", "Au", "Cu", "Cu", "Cu", "Cu", "Cu", "Cu", "Cu", "Cu", "Cu", "Au", "Au", "Au", "Cu", "Cu", "Cu", "Cu", "Cu", "Cu", "Cu", "Cu", "Cu", "Au", "Au", "Au"], "positions_angstrom": [[-3.361, 3.955, 17.719], [-8.332, 6.876, 17.71], [-1.709, 1.016, 17.789], [-6.717, 3.873, 17.74], [-1.692, 6.732, 17.783], [-6.726, 9.716, 17.737], [-5.137, 6.742, 17.685], [-1.683, 4.863, 15.295], [-6.727, 7.78, 15.282], [-8.412, 4.862, 15.314], [-5.049, 4.852, 15.276], [-8.413, 10.688, 15.305], [-3.363, 1.952, 15.312], [-3.366, 7.773, 15.316], [-8.413, 8.749, 14.053], [-5.042, 8.749, 14.063], [-6.734, 5.831, 14.052], [-3.366, 5.835, 14.058], [-5.048, 2.912, 14.057], [-1.679, 2.918, 14.066], [-1.684, 8.747, 14.075], [-3.362, 3.886, 12.798], [-8.414, 6.802, 12.8], [-1.68, 0.975, 12.81], [-6.736, 3.885, 12.8], [-1.684, 6.808, 12.804], [-6.728, 9.721, 12.8], [-5.045, 6.806, 12.797], [-1.683, 4.858, 10.399], [-6.731, 7.772, 10.399], [-8.414, 4.858, 10.399], [-5.048, 4.858, 10.399], [-8.414, 10.687, 10.399], [-3.366, 1.943, 10.399], [-3.366, 7.772, 10.399], [-3.367, 3.89, 7.977], [-8.415, 6.805, 7.977], [-1.684, 0.976, 7.977], [-6.732, 3.89, 7.977], [-1.684, 6.805, 7.977], [-6.732, 9.72, 7.977], [-5.05, 6.805, 7.977], [-8.415, 8.748, 6.723], [-5.05, 8.748, 6.723], [-6.732, 5.834, 6.723], [-3.367, 5.834, 6.723], [-5.05, 2.919, 6.723], [-1.684, 2.919, 6.723], [-0.002, 0.004, 6.723], [-1.684, 4.862, 5.5], [-6.733, 7.777, 5.5], [-8.415, 4.862, 5.5], [-5.05, 4.862, 5.5], [-8.415, 10.691, 5.5], [-3.367, 1.947, 5.5], [-3.367, 7.777, 5.5], [-4.994, 4.789, 19.863], [-8.366, 8.671, 20.058], [-1.657, 0.912, 20.3], [-6.67, 6.713, 20.07], [-1.631, 7.643, 20.239], [-3.292, 2.839, 20.11], [-7.486, 4.306, 20.218], [-2.459, 5.274, 20.042], [-5.82, 9.192, 20.184], [-4.165, 7.223, 20.16], [-5.838, 2.361, 20.09], [-0.767, 3.319, 20.192], [-2.783, 6.735, 22.345], [-4.427, 1.878, 22.32], [-7.808, 5.754, 22.359], [-4.451, 8.658, 22.361], [-6.104, 3.798, 22.318], [-1.093, 4.821, 22.323], [-5.314, 6.22, 22.3], [-8.624, 10.132, 22.334], [-1.919, 2.386, 22.352], [-0.221, 0.41, 22.367], [-3.615, 4.323, 22.26], [-6.978, 8.177, 22.313], [-5.563, 7.705, 24.517], [-7.246, 2.847, 24.517], [-2.197, 3.819, 24.517], [-3.88, 5.762, 24.517], [-7.246, 9.648, 24.517], [-0.514, 1.876, 24.517], [-3.038, 8.191, 24.517], [-4.721, 3.333, 24.517], [-8.087, 7.219, 24.517], [-6.404, 5.276, 24.517], [-1.356, 6.248, 24.517], [-3.038, 1.39, 24.517], [-5.002, 4.79, 26.662], [-8.367, 8.677, 26.662], [-1.636, 0.904, 26.662], [-6.684, 6.734, 26.662], [-1.636, 7.705, 26.662], [-3.319, 2.847, 26.662], [-7.526, 4.305, 26.662], [-2.478, 5.276, 26.662], [-5.843, 9.162, 26.662], [-4.16, 7.219, 26.662], [-5.843, 2.362, 26.662], [-0.795, 3.333, 26.662]]}, "run_times": ["search of a film's placings with PET-MAD (104 atoms): 41 s on 16 vCPUs (AMD EPYC).", "r²SCAN+rVV10 relaxation of a slab, 5 runs (48 to 104 atoms): 59 to 402 s each on 16 vCPUs (AMD EPYC, Intel Xeon)."]}